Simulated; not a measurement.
{"formula": "RhIr2O6", "space_group": "P321", "property": "relaxed structure and formation energy", "method": {"name": "r²SCAN", "program": "Our DFT code, and our DFT code for spin–orbit coupling, in r²SCAN's locally collinear form", "known_error": "On oxides and halides in our tests, it missed measured formation enthalpies by 0.07 eV per atom and volumes by 1% on average. Its competing phases and elements may have used any of our builds. Put on one zero, their energies agreed within 0.13 meV per atom in nine of ten, but about one magnetic run in fifty ended in another state."}, "notes": ["A learned potential took the relaxation's first steps, and DFT finished it. No distortion of lower symmetry was looked for, except any that an order of spins or orbitals brings, so the crystal may be unstable against one.", "The values with spin–orbit coupling rest on a further run, with no atom moved and the spins started along c. All the others leave it out. In our tests on six compounds, our DFT code and VASP differed by 0.01 eV per atom on average in the coupling's effect on the formation energy.", "The hull is built from a list of measured and predicted phases of these elements, in the same method. Most of those were relaxed by a learned potential and then loosely by DFT, which in a few left the potential's cell as it was.", "In our tests the cohesive energies of 22 transition metals missed by 0.4 eV per atom on average, and a compound carries its elements' errors in proportion.", "The states at the Fermi level are averaged over about 0.1 eV.", "A label such as Rh1 counts that element's sites, in the structure's order.", "The formation energy is relative to fcc Rh, fcc Ir and O₂ molecules.", "Our list of phases has no other structure of this formula, so none was compared.", "Without a U, r²SCAN can turn an insulating oxide or halide with moments into a metal.", "r²SCAN can give a metal moments that are too large, or that the real one lacks, and can choose the wrong order."], "values": {"formation_energy_eV_per_atom": -0.877, "energy_above_hull_meV_per_atom": 93, "cohesive_energy_eV_per_atom": 4.96, "band_gap_eV": 0.0, "states_at_fermi_level_per_eV_per_atom": 0.48, "unenhanced_sommerfeld_coefficient_mJ_per_K2_per_mol_of_atoms": 1.13, "density_g_per_cm3": 10.38, "volume_Å3_per_atom": 10.37, "magnetic_order": "ferromagnetic", "kind_of_order_is_decided_in_this_method": true, "net_moment_μB_per_formula_unit": 1.45, "formation_energy_with_spin_orbit_eV_per_atom": -0.905, "band_gap_with_spin_orbit_eV": 0.0, "states_at_fermi_level_with_spin_orbit_per_eV_per_atom": 0.46, "dimensions_of_bonding": 3, "is_polar": false, "nearest_neighbours_Å": {"Ir–O": 1.96, "Rh–O": 1.97}, "neighbours": {"Rh1 and Rh2": "6 O at 1.97 to 1.98 Å [RhO₆ octahedron, angles 81 to 96°]", "Ir1 and Ir2": "6 O at 1.96 to 2.01 Å [IrO₆ octahedron, angles 79 to 99°]", "O1, O2 and O3": "2 Ir at 1.96 to 2.01 Å and 1 Rh at 1.97 to 1.98 Å"}, "shortest_distances_of_other_pairs_Å": {"Rh–Ir": 2.99, "Ir–Ir": 3.61}, "lowest_mixture_of_other_formulas": [{"formula": "RhIrO4", "space_group": "Cmmm", "share_of_atoms": 0.667, "formation_energy_eV_per_atom": -0.981, "structure_is_from": "OQMD"}, {"formula": "IrO2", "space_group": "P4_2/mnm", "share_of_atoms": 0.333, "formation_energy_eV_per_atom": -0.949, "structure_is_from": "the Materials Project"}], "energy_above_that_mixture_meV_per_atom": 93}, "structure": {"cell": {"a": 8.73, "c": 4.241}, "sites": [["Rh", "1a", 0, 0, 0], ["Rh", "2d", "1/3", "2/3", 0.4941], ["Ir", "3e", 0.3499, 0, 0], ["Ir", "3f", 0.6839, 0, 0.5], ["O", "6g", 0.1029, 0.2232, 0.2374], ["O", "6g", 0.1117, 0.5756, 0.247], ["O", "6g", 0.2131, 0.4435, 0.7364]], "relaxed_in": "r²SCAN", "before_relaxation": {"source": "a calculated one from the Alexandria database", "space_group": "P321", "cell": {"a": 8.835, "c": 4.29}, "sites": [["Rh", "1a", 0, 0, 0], ["Rh", "2d", "1/3", "2/3", 0.4967], ["Ir", "3e", 0.3498, 0, 0], ["Ir", "3f", 0.6835, 0, 0.5], ["O", "6g", 0.1019, 0.2228, 0.2391], ["O", "6g", 0.1122, 0.5759, 0.2458], ["O", "6g", 0.2145, 0.4431, 0.7393]]}}, "notes_on_the_results": {"notes": ["Through its 6 O, each Rh shares edges with 3 Ir, and corners with 6 Ir. Through its 6 O, Ir1 shares an edge with 1 Rh, and corners with 4 Rh and 6 Ir (Ir–O–Ir 130°). Through its 6 O, Ir2 shares edges with 2 Rh, and corners with 2 Rh and 6 Ir (Ir–O–Ir 130°).", "Spin–orbit coupling takes its largest spin moment from 0.26 to 0.18 μB.", "The run with the coupling was started afresh, and also from larger moments. The starts ended within 0.1 meV per atom of each other, and the first is given. With the coupling, single spins ended up to 30° from their starting order and axis, so its changes include that.", "With spin–orbit coupling, Ir's spin density can point many ways within each atom, and r²SCAN has no unique form for that. The run with it takes the locally collinear form, which follows the spin's direction at each point. The gap and Ir's spin can depend strongly on that choice, and on the code. The projected form, which is our DFT code's default and takes only the spin along one axis, tends to give narrower gaps, and the multicollinear form wider ones. None is known to be the most accurate. We haven't tested this form's energies or densities of states against another code."]}, "run_times": {"relaxation_and_ground_state": ["The learned potential PET-MAD, first guess at the structure, which DFT may not use (27 atoms): 12 s on 4 vCPUs (Intel Xeon).", "Our DFT code, r²SCAN single point, 2 runs (27 atoms): 25 s (84 k-points, light settings) and 48 s (36 k-points, spin-polarised) on 4 vCPUs (Intel Xeon).", "Our DFT code, r²SCAN single point, 14 runs (spin-polarised): from 11 s (27 atoms, 84 k-points, light settings) to 4.4 min (54 atoms, 180 k-points) on 16 vCPUs (Intel Xeon), summing to 9.9 min.", "Our DFT code, r²SCAN relaxation, 2 runs (spin-polarised): 59 s (27 atoms, 180 k-points, 6 steps) and 5.3 min (54 atoms, 5×5×5 k-mesh, 5 steps) on 16 vCPUs (Intel Xeon).", "Our DFT code, r²SCAN single point with band energies (27 atoms, 360 k-points, bands at 131 k-points, spin-polarised): 81 s on 16 vCPUs (Intel Xeon).", "Our DFT code, r²SCAN single point (27 atoms, 84 k-points, with the density of states on a finer mesh, spin-polarised): 64 s on 16 vCPUs (Intel Xeon).", "Our DFT code, r²SCAN+SOC single point, 2 runs (27 atoms, 84 k-points, with the density of states on a finer mesh): 8.5 to 12 min each on 16 vCPUs (Intel Xeon).", "Together these used 11 vCPU-hours."]}}